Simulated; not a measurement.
{"formula": "C14H12BrNO", "space_group": "P2_1", "property": "electric field gradients and quadrupole couplings", "method": {"name": "r²SCAN+rVV10", "program": "dft", "known_error": "In our tests on 74 crystals, 83 quadrupole couplings of various elements lay typically 10% from the measured ones, and within 25% four times in five, though small ones can be far off."}, "notes": ["The gradients are for atoms at rest. Vzz is the tensor's principal value of largest size. A coupling is the size of eQVzz/h, for the isotope's tabulated quadrupole moment Q (Stone, IAEA, INDC(NDS)-0833, 2021). A site's number counts its element's sites in the structure's order.", "Our tests had no ²H, and no ¹⁴N in a molecule. Where water or a CH₃, NH₃ or NH₄ group turns, a measured coupling is an average, and can be far smaller.", "The remaining notes are on the crystal's structure and ground state.", "In a crystal of molecules, the gap in r²SCAN+rVV10 was typically 35 to 45% narrower than by G₀W₀ in our tests."], "structure": {"cell": {"a": 6.554, "b": 7.588, "c": 11.722, "beta": 104.4}, "sites": [["C", "2a", -0.0094, 0, 0.0701], ["C", "2a", 0.0045, 0.3017, 0.4566], ["C", "2a", 0.0335, 0.4224, 0.2704], ["C", "2a", 0.0852, 0.834, 0.6622], ["C", "2a", 0.2101, 0.358, 0.507], ["C", "2a", 0.2377, 0.4804, 0.3182], ["C", "2a", 0.305, 0.7754, 0.7197], ["C", "2a", 0.2959, 0.9535, 0.2808], ["C", "2a", 0.3245, 0.4479, 0.4371], ["C", "2a", 0.3192, 0.8827, 0.1749], ["C", "2a", 0.3269, 0.276, 0.7296], ["C", "2a", 0.3475, 0.3474, 0.6235], ["C", "2a", 0.4621, 0.9328, 0.3803], ["C", "2a", 0.4926, 0.2932, 0.8282], ["H", "2a", 0.0402, 0.9468, 0.822], ["H", "2a", 0.0384, 0.1361, 0.0931], ["H", "2a", 0.0855, 0.7336, 0.4904], ["H", "2a", 0.1008, 0.4496, 0.8706], ["H", "2a", 0.106, 0.4946, 0.0198], ["H", "2a", 0.1548, 0.024, 0.2859], ["H", "2a", 0.1849, 0.2069, 0.7351], ["H", "2a", 0.3051, 0.651, 0.7671], ["H", "2a", 0.3258, 0.5491, 0.265], ["H", "2a", 0.3863, 0.8718, 0.7844], ["H", "2a", 0.3964, 0.7545, 0.655], ["H", "2a", 0.3694, 0.0633, 0.5194], ["O", "2a", 0.1694, 0.8915, 0.0727], ["N", "2a", 0.479, 0.9912, 0.4931], ["Br", "2a", 0.469, 0.186, 0.9705]], "relaxed_in": "r²SCAN+rVV10", "starting_structure": "a measured one from the Crystallography Open Database"}, "values": {"sites": {"C1": {"Vzz_1e21_V_per_m2": 4.65, "asymmetry": 0.05}, "C2": {"Vzz_1e21_V_per_m2": 2.34, "asymmetry": 0.17}, "C3": {"Vzz_1e21_V_per_m2": 2.46, "asymmetry": 0.15}, "C4": {"Vzz_1e21_V_per_m2": 2.58, "asymmetry": 0.23}, "C5": {"Vzz_1e21_V_per_m2": 1.79, "asymmetry": 0.52}, "C6": {"Vzz_1e21_V_per_m2": 2.25, "asymmetry": 0.29}, "C7": {"Vzz_1e21_V_per_m2": 0.69, "asymmetry": 0.52}, "C8": {"Vzz_1e21_V_per_m2": 0.98, "asymmetry": 0.4}, "C9": {"Vzz_1e21_V_per_m2": -2.75, "asymmetry": 0.04}, "C10": {"Vzz_1e21_V_per_m2": -2.76, "asymmetry": 0.25}, "C11": {"Vzz_1e21_V_per_m2": 2.44, "asymmetry": 0.19}, "C12": {"Vzz_1e21_V_per_m2": 1.25, "asymmetry": 0.42}, "C13": {"Vzz_1e21_V_per_m2": -2.69, "asymmetry": 0.25}, "C14": {"Vzz_1e21_V_per_m2": 3.26, "asymmetry": 0.53}, "H1": {"Vzz_1e21_V_per_m2": 2.83, "asymmetry": 0.07, "isotope": "2H", "quadrupole_coupling_size_MHz": 0.196, "highest_NQR_line_MHz": 0.15}, "H2": {"Vzz_1e21_V_per_m2": 2.69, "asymmetry": 0.08, "isotope": "2H", "quadrupole_coupling_size_MHz": 0.186, "highest_NQR_line_MHz": 0.143}, "H3": {"Vzz_1e21_V_per_m2": 2.83, "asymmetry": 0.07, "isotope": "2H", "quadrupole_coupling_size_MHz": 0.196, "highest_NQR_line_MHz": 0.15}, "H4": {"Vzz_1e21_V_per_m2": 2.7, "asymmetry": 0.08, "isotope": "2H", "quadrupole_coupling_size_MHz": 0.186, "highest_NQR_line_MHz": 0.144}, "H5": {"Vzz_1e21_V_per_m2": 2.81, "asymmetry": 0.09, "isotope": "2H", "quadrupole_coupling_size_MHz": 0.194, "highest_NQR_line_MHz": 0.15}, "H6": {"Vzz_1e21_V_per_m2": 2.88, "asymmetry": 0.11, "isotope": "2H", "quadrupole_coupling_size_MHz": 0.199, "highest_NQR_line_MHz": 0.155}, "H7": {"Vzz_1e21_V_per_m2": 2.83, "asymmetry": 0.07, "isotope": "2H", "quadrupole_coupling_size_MHz": 0.195, "highest_NQR_line_MHz": 0.15}, "H8": {"Vzz_1e21_V_per_m2": 2.78, "asymmetry": 0.03, "isotope": "2H", "quadrupole_coupling_size_MHz": 0.192, "highest_NQR_line_MHz": 0.145}, "H9": {"Vzz_1e21_V_per_m2": 2.88, "asymmetry": 0.07, "isotope": "2H", "quadrupole_coupling_size_MHz": 0.199, "highest_NQR_line_MHz": 0.153}, "H10": {"Vzz_1e21_V_per_m2": 2.78, "asymmetry": 0.03, "isotope": "2H", "quadrupole_coupling_size_MHz": 0.192, "highest_NQR_line_MHz": 0.146}, "H11": {"Vzz_1e21_V_per_m2": 2.83, "asymmetry": 0.03, "isotope": "2H", "quadrupole_coupling_size_MHz": 0.196, "highest_NQR_line_MHz": 0.148}, "H12": {"Vzz_1e21_V_per_m2": 3.63, "asymmetry": 0.16, "isotope": "2H", "quadrupole_coupling_size_MHz": 0.251, "highest_NQR_line_MHz": 0.198}, "O": {"Vzz_1e21_V_per_m2": 17.4, "asymmetry": 0.67, "isotope": "17O", "quadrupole_coupling_size_MHz": 10.8, "highest_NQR_line_MHz": 3.01}, "N": {"Vzz_1e21_V_per_m2": -7.83, "asymmetry": 0.13, "isotope": "14N", "quadrupole_coupling_size_MHz": 3.87, "highest_NQR_line_MHz": 3.02}, "Br": {"Vzz_1e21_V_per_m2": 77.2, "asymmetry": 0.1, "Vzz_axis": "towards a neighbouring C", "isotope": "79Br", "quadrupole_coupling_size_MHz": 576, "highest_NQR_line_MHz": 288}}}, "ground_state": {"method": "r²SCAN+rVV10", "program": "dft", "energy_above_hull_meV_per_atom": 219, "magnetic_order": "none"}, "notes_on_the_results": {"notes": ["Among the atoms of Br, Vzz lies along 2 different directions.", "By Löwdin's projections, Br's p orbital along the axis of Vzz holds 1.19 electrons, and the two across it 1.94 each on average. These counts move charge from anions to cations, so they compare only between sites with like neighbours, and to about 0.03 electron. In our tests such counts followed large changes of a gradient, but not always those of about 10%.", "The remaining notes are on the crystal's structure and ground state.", "Its volume ends 5% smaller than in the measured structure from which it began. The calculation leaves out thermal and zero-point expansion."]}, "run_times": {"this_property": ["r²SCAN+rVV10 single point with electric field gradients (58 atoms, 72 k-points): 29 s on 16 vCPUs (Intel Xeon).", "r²SCAN+rVV10 single point (58 atoms, 72 k-points): 42 s on 16 vCPUs (Intel Xeon).", "Together these used 19 vCPU-minutes."]}}